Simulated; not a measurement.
{"material": "amorphous SiO₂/largely crystalline HfO₂ with an oxide layer of 75% Sr and 25% Te", "family": "dipole layers between amorphous silica and largely crystalline hafnia", "design": {"dopant": "Te", "codopant": "Sr", "share": 75}, "added_cations_1e14_per_cm2": {"Sr": 5.44, "Te": 1.81}, "method": "Learned potentials made this structure. NEP89 quenched the two films, and PET-MAD relaxed them, and then, with every mass set to 25 u, melted the middle of the stack at 5000 K, held it at 3200 K for 4.5 ps, cooled it to 1400 K in 9 ps and then to 100 K, and relaxed it. r²SCAN at 500 eV (PAW, Γ point, dipole correction) then relaxed it for up to 12 steps, towards 0.12 eV/Å. Atoms tagged 0 stayed where the potentials put them, and those tagged 2 moved as one body. The undoped stacks' and crystalline oxides' values were calculated beforehand in the DFT code, with the same PAW files. A threshold shift is the vacuum step of a blank, which is the same stack with a layer of HfO₂, less this stack's.", "check_against_measurements": "This method missed its check: for six elements, differences between mean shifts were 0.32 V off, where 0.25 was allowed and predicting no change gives 0.44. That supports a large change's direction, and not its size. The other quantities are unchecked. Measured with Sr alone, in other stacks: the most negative of five caps of unknown dose (Kirsch et al., Applied Physics Letters, 2008), whose shifts were 0.25 to 0.6 V in size (Sivasubramani et al., VLSI Symposium 2007). No measured shift was compared for Te.", "limits": "There is no silicon channel, gate metal or fixed charge, and the layer was put at the interface by hand. The potentials have no explicit long-range electrostatics. PET-MAD's energies favour large dipoles more than r²SCAN's do, so it probably exaggerates differences between layers. The slab's free faces can set its gap. The melt's height is fixed by an assumed volume for each oxide, which the added thickness mostly repeats.", "note": "This is one small glass. Its step scatters from glass to glass by 0.6 to 1.2 V, depending on the layer, so only the mean of many is a prediction. A state's shares are as the DFT code divides it among the atoms, and another division would give other shares.", "zero_of_the_shifts": "The blank only adds HfO₂ to HfO₂, which should shift nothing, yet its vacuum step lies 0.26 ± 0.05 V from that of the stack with no layer, for an unknown cause. So the zero of these shifts is unsure by about that much, and those from the blank were mostly more negative than the measured ones.", "threshold_shift_of_all_cells_V": {"mean": -1.175, "standard_error": 0.09, "cells": 128, "mean_from_the_stack_with_no_layer": -0.911}, "r2SCAN": {"vacuum_step_hafnia_less_silica_eV": -1.349, "slab_gap_eV": 2.955, "highest_filled_state_shares": {"Si": 0.02, "O": 0.73, "Hf": 0.02, "Te": 0.21, "Sr": 0.03}, "lowest_empty_state_shares": {"Si": 0.0, "O": 0.37, "Hf": 0.63, "Te": 0.0, "Sr": 0.0}, "threshold_shift_V": 0.189, "largest_force_left_eV_per_angstrom": 0.044, "dopants": {"Sr": {"effective_coordination_number": 5.36, "oxygen_bond_angstrom": 2.519, "share_of_its_oxygens_on_Si": 0.72, "share_of_its_oxygens_on_Hf": 0.44}, "Te": {"effective_coordination_number": 3.62, "oxygen_bond_angstrom": 1.984, "share_of_its_oxygens_on_Si": 0.38, "share_of_its_oxygens_on_Hf": 0.5}}, "Si_O_Si_bridges": 40, "oxygens_on_one_Si": 16, "O_O_bonds": 0}, "structure_from_the_learned_potentials": {"cell_angstrom": [10.5, 10.5, 30.0], "elements": "Si Si O O Si O Si O Si Si O O O O O O Si O O Si O O Si O O O O O Si O O O O Si O O Si Si O O Si O Si Si O O Si Si O O O O O O Si O O O O O O O Si O O Si O Si Si O O Si O O O O O O Hf O Hf O O O Hf O O O O O O O Hf O O Hf O O O Hf O Hf Hf Hf Hf O Hf O Hf Hf O Hf O O O O O Hf O O Hf Hf O O Hf Hf O O O O O O O O O Hf Hf O O O Hf O Hf Hf Te Te O Sr Sr O O O O O Sr O Sr O Sr Sr O O", "tags": "010100001110000111011110010011111110011000011100010101100011100111101110222111122111211111221222111121221221211221212112212121111211122211211112111111111111111111", "positions_angstrom": [[4.026, 0.804, 6.38], [6.877, 5.262, 16.301], [7.85, 9.579, 5.533], [6.566, 7.564, 10.176], [6.425, 9.243, 6.291], [7.815, 1.216, 8.747], [9.622, 6.257, 6.209], [5.628, 2.714, 9.027], [4.538, 9.43, 12.974], [2.741, 2.515, 10.887], [1.182, 5.484, 12.385], [0.784, 2.546, 5.688], [5.471, 4.987, 5.74], [0.204, 5.222, 5.508], [9.85, 6.064, 7.827], [5.783, 8.97, 12.008], [6.94, 2.089, 9.799], [1.902, 9.953, 9.839], [6.724, 6.075, 7.801], [6.823, 6.17, 9.41], [10.221, 4.306, 9.816], [3.57, 3.864, 10.442], [8.904, 4.443, 10.746], [9.876, 7.841, 5.862], [8.093, 5.905, 5.699], [5.047, 0.471, 13.336], [2.8, 4.302, 5.628], [1.184, 4.244, 7.701], [7.16, 8.687, 11.192], [7.106, 9.818, 15.982], [1.547, 6.059, 9.64], [2.111, 1.993, 9.486], [4.27, 8.575, 14.28], [4.701, 4.026, 9.308], [5.666, 5.165, 9.962], [3.598, 0.368, 7.913], [8.024, 10.09, 8.657], [1.973, 6.379, 11.242], [3.005, 9.618, 12.284], [4.524, 2.376, 6.223], [1.084, 0.961, 5.992], [5.212, 10.276, 5.907], [9.383, 9.387, 6.103], [9.605, 9.328, 13.005], [8.318, 6.047, 16.167], [3.942, 1.491, 11.258], [1.238, 4.073, 6.089], [2.177, 0.593, 8.702], [4.113, 4.438, 7.88], [6.469, 1.256, 11.122], [6.049, 7.687, 5.892], [3.512, 6.425, 11.607], [2.629, 0.649, 5.511], [8.014, 9.641, 10.192], [6.331, 9.75, 17.368], [6.734, 9.429, 7.893], [9.28, 9.691, 7.708], [1.032, 0.646, 7.579], [9.034, 4.453, 12.334], [1.729, 2.68, 12.084], [1.255, 7.861, 11.366], [10.432, 10.447, 5.41], [4.257, 4.004, 6.323], [8.944, 0.155, 13.794], [7.911, 3.226, 10.339], [1.668, 9.396, 11.344], [0.306, 10.079, 12.074], [0.467, 5.274, 8.721], [5.262, 1.639, 12.179], [8.372, 8.466, 12.299], [10.325, 8.43, 14.102], [6.55, 6.152, 6.206], [5.496, 9.82, 23.778], [7.962, 8.401, 22.435], [2.947, 9.944, 23.891], [9.45, 2.918, 20.098], [6.143, 0.801, 17.893], [0.278, 1.237, 21.835], [8.422, 2.753, 18.007], [10.47, 9.972, 23.934], [9.798, 1.397, 23.581], [5.867, 5.485, 15.08], [0.328, 8.256, 22.001], [3.259, 0.786, 16.322], [9.565, 4.735, 23.448], [9.555, 8.65, 17.766], [2.248, 6.081, 14.899], [7.191, 0.024, 20.337], [10.427, 3.225, 17.878], [0.152, 4.896, 21.762], [3.058, 6.601, 23.819], [7.986, 4.549, 22.264], [0.312, 1.537, 19.597], [0.562, 3.06, 23.728], [8.431, 6.427, 23.909], [6.718, 10.005, 22.208], [6.964, 2.92, 19.466], [1.821, 1.297, 18.301], [5.479, 4.926, 21.761], [1.822, 2.507, 16.468], [5.526, 1.345, 21.972], [4.888, 8.081, 19.567], [4.201, 8.283, 23.329], [1.891, 3.056, 22.202], [5.594, 1.455, 19.808], [2.714, 8.31, 21.915], [1.603, 10.007, 22.285], [2.495, 4.116, 17.664], [4.253, 1.097, 23.582], [8.853, 9.509, 19.477], [1.533, 6.116, 19.996], [9.623, 8.076, 23.486], [0.371, 6.487, 23.79], [5.29, 8.512, 21.548], [2.792, 4.848, 21.974], [1.541, 3.259, 20.184], [5.779, 1.787, 24.59], [3.003, 4.581, 19.421], [1.741, 8.824, 17.169], [8.649, 3.007, 24.29], [6.927, 6.375, 22.392], [10.336, 4.687, 19.588], [8.037, 0.917, 22.86], [8.364, 4.976, 19.002], [4.321, 4.984, 23.483], [8.436, 6.866, 18.1], [0.833, 3.784, 14.694], [4.854, 8.97, 17.472], [4.406, 6.072, 19.343], [3.477, 3.061, 23.652], [0.442, 9.899, 19.92], [6.76, 6.692, 20.351], [9.178, 0.84, 18.502], [5.55, 6.813, 23.766], [2.731, 1.192, 22.06], [1.684, 6.511, 22.221], [6.196, 4.874, 19.645], [4.286, 10.439, 19.618], [6.009, 4.34, 24.27], [0.522, 1.087, 15.466], [3.026, 10.181, 17.977], [7.025, 3.709, 16.756], [0.863, 7.865, 18.798], [6.838, 2.854, 23.35], [2.425, 4.508, 13.853], [9.238, 0.138, 15.804], [4.536, 3.293, 19.704], [10.017, 6.01, 14.193], [4.142, 6.907, 16.073], [8.433, 1.812, 16.039], [7.06, 8.706, 18.486], [8.201, 5.77, 10.113], [9.355, 7.606, 19.929], [6.347, 6.009, 17.718], [10.151, 2.336, 13.095], [5.503, 2.991, 12.976], [1.945, 9.498, 14.812], [10.432, 6.197, 18.045], [5.428, 2.047, 15.415], [5.405, 5.398, 12.547], [2.952, 8.288, 19.235], [3.258, 3.208, 15.262]]}, "structure_after_r2SCAN": {"cell_angstrom": [10.5, 10.5, 30.0], "elements": "Si Si O O Si O Si O Si Si O O O O O O Si O O Si O O Si O O O O O Si O O O O Si O O Si Si O O Si O Si Si O O Si Si O O O O O O Si O O O O O O O Si O O Si O Si Si O O Si O O O O O O Hf O Hf O O O Hf O O O O O O O Hf O O Hf O O O Hf O Hf Hf Hf Hf O Hf O Hf Hf O Hf O O O O O Hf O O Hf Hf O O Hf Hf O O O O O O O O O Hf Hf O O O Hf O Hf Hf Te Te O Sr Sr O O O O O Sr O Sr O Sr Sr O O", "tags": "010100001110000111011110010011111110011000011100010101100011100111101110222111122111211111221222111121221221211221212112212121111211122211211112111111111111111111", "positions_angstrom": [[4.026, 0.804, 6.38], [6.721, 5.391, 15.969], [7.85, 9.579, 5.533], [6.507, 7.574, 10.131], [6.425, 9.243, 6.291], [7.815, 1.216, 8.747], [9.622, 6.257, 6.209], [5.628, 2.714, 9.027], [4.498, 9.441, 12.876], [2.765, 2.494, 10.86], [1.172, 5.416, 12.184], [0.784, 2.546, 5.688], [5.471, 4.987, 5.74], [0.204, 5.222, 5.508], [9.85, 6.064, 7.827], [5.776, 8.977, 11.966], [6.955, 2.107, 9.78], [1.884, 9.887, 9.743], [6.724, 6.075, 7.801], [6.806, 6.182, 9.392], [10.23, 4.339, 9.838], [3.554, 3.868, 10.419], [8.884, 4.497, 10.723], [9.876, 7.841, 5.862], [8.093, 5.905, 5.699], [4.986, 0.486, 13.231], [2.8, 4.302, 5.628], [1.184, 4.244, 7.701], [7.138, 8.667, 11.15], [6.985, 9.9, 15.636], [1.573, 6.106, 9.54], [2.048, 1.975, 9.506], [4.164, 8.617, 14.176], [4.701, 4.019, 9.299], [5.671, 5.156, 9.935], [3.598, 0.368, 7.913], [8.024, 10.09, 8.657], [1.964, 6.402, 11.131], [2.984, 9.63, 12.14], [4.524, 2.376, 6.223], [1.084, 0.961, 5.992], [5.212, 10.276, 5.907], [9.383, 9.387, 6.103], [9.551, 9.337, 12.866], [8.162, 6.154, 15.803], [3.986, 1.459, 11.096], [1.238, 4.073, 6.089], [2.177, 0.593, 8.702], [4.113, 4.438, 7.88], [6.516, 1.244, 11.089], [6.049, 7.687, 5.892], [3.494, 6.52, 11.496], [2.629, 0.649, 5.511], [8.02, 9.624, 10.181], [6.177, 9.85, 16.999], [6.734, 9.429, 7.893], [9.28, 9.691, 7.708], [1.032, 0.646, 7.579], [8.986, 4.519, 12.307], [1.824, 2.624, 12.12], [1.184, 7.844, 11.319], [10.432, 10.447, 5.41], [4.257, 4.004, 6.323], [8.835, 0.197, 13.528], [7.928, 3.255, 10.3], [1.635, 9.366, 11.243], [0.282, 10.074, 11.956], [0.467, 5.274, 8.721], [5.262, 1.63, 12.073], [8.359, 8.38, 12.224], [10.257, 8.529, 14.032], [6.55, 6.152, 6.206], [5.307, 9.963, 23.379], [7.772, 8.544, 22.036], [2.757, 10.086, 23.492], [9.308, 3.058, 19.695], [5.982, 0.908, 17.514], [0.092, 1.39, 21.444], [8.28, 2.878, 17.657], [10.28, 10.114, 23.535], [9.608, 1.54, 23.182], [5.655, 5.614, 14.815], [0.138, 8.389, 21.612], [3.114, 0.878, 15.994], [9.376, 4.877, 23.049], [9.374, 8.788, 17.418], [2.1, 6.139, 14.655], [7.02, 0.158, 19.953], [10.291, 3.329, 17.488], [-0.024, 5.026, 21.363], [2.868, 6.744, 23.42], [7.797, 4.692, 21.865], [0.162, 1.659, 19.231], [0.372, 3.203, 23.328], [8.241, 6.57, 23.51], [6.528, 10.148, 21.809], [6.826, 3.027, 19.117], [1.704, 1.437, 17.986], [5.285, 5.066, 21.358], [1.676, 2.647, 16.172], [5.336, 1.488, 21.573], [4.762, 8.216, 19.18], [4.012, 8.426, 22.93], [1.702, 3.199, 21.803], [5.434, 1.584, 19.412], [2.524, 8.453, 21.516], [1.413, 10.15, 21.886], [2.252, 4.342, 17.374], [4.064, 1.24, 23.183], [8.696, 9.626, 19.125], [1.375, 6.266, 19.625], [9.434, 8.219, 23.087], [0.181, 6.629, 23.391], [5.126, 8.618, 21.168], [2.602, 4.991, 21.575], [1.393, 3.392, 19.803], [5.589, 1.93, 24.19], [2.871, 4.74, 19.096], [1.562, 8.978, 16.821], [8.459, 3.149, 23.891], [6.738, 6.518, 21.992], [10.217, 4.813, 19.163], [7.847, 1.06, 22.461], [8.237, 5.094, 18.618], [4.131, 5.127, 23.084], [8.289, 6.992, 17.732], [0.812, 3.823, 14.479], [4.702, 9.092, 17.118], [4.273, 6.207, 18.944], [3.288, 3.204, 23.253], [0.326, 10.026, 19.576], [6.625, 6.808, 19.953], [9.029, 0.951, 18.172], [5.36, 6.956, 23.366], [2.542, 1.335, 21.661], [1.495, 6.654, 21.821], [6.061, 4.991, 19.247], [4.16, 10.527, 19.269], [5.82, 4.482, 23.87], [0.364, 1.212, 15.176], [2.867, 10.298, 17.642], [6.859, 3.848, 16.45], [0.722, 7.995, 18.431], [6.649, 2.997, 22.951], [2.405, 4.568, 13.656], [9.094, 0.245, 15.52], [4.397, 3.425, 19.269], [10.037, 6.087, 14.079], [3.912, 6.95, 15.907], [8.271, 1.916, 15.722], [6.894, 8.835, 18.149], [8.194, 5.82, 10.091], [9.217, 7.723, 19.556], [6.223, 6.161, 17.377], [10.101, 2.379, 12.911], [5.467, 3.008, 12.828], [1.868, 9.711, 14.514], [10.294, 6.341, 17.634], [5.336, 2.13, 15.21], [5.361, 5.436, 12.416], [2.812, 8.389, 18.842], [3.221, 3.366, 15.127]]}, "run_times": ["melt and quench of 2 cells with the learned potential PET-MAD, 64 runs (162 atoms): 2,706 to 5,179 s each on 4 vCPUs (AMD EPYC, Intel Xeon).", "r²SCAN relaxation, 128 runs (162 atoms): 121 to 1,333 s each on 16 vCPUs (AMD EPYC, Intel Xeon).", "HSE06 single point, 4 runs (162 atoms): 609 to 1,243 s each on 16 vCPUs (AMD EPYC, Intel Xeon)."]}